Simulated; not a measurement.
{"formula": "Na2BaPbO4", "space_group": "I-42m", "property": "effective masses", "method": {"name": "r²SCAN without spin–orbit coupling or phonons, as the bare bands' conductivity masses, averaged over each edge's carriers at 300 K", "program": "The DFT code and BoltzTraP2 26.3.1"}, "notes": ["A carrier's mass is the harmonic mean over directions.", "The distance to the next band is the least at one k-point, among the states within 0.1 eV of the edge.", "The remaining notes are on the crystal's structure and ground state.", "The gap in r²SCAN is typically 20 to 30% too narrow, by our tests."], "caution": "Some of these results are doubtful; see the notes after them.", "structure": {"cell": {"a": 5.997, "c": 7.369}, "sites": [["Na", "4d", 0, 0.5, 0.25], ["Ba", "2a", 0, 0, 0], ["Pb", "2b", 0, 0, 0.5], ["O", "8i", 0.2065, 0.2065, 0.3473]], "relaxed_in": "r²SCAN", "starting_structure": "a calculated one from the Alexandria database"}, "values": {"electron_mass_mₑ": 0.53, "electron_masses_by_direction_mₑ": {"in the ab plane": 0.58, "along c": 0.46}, "electron_density_of_states_mass_mₑ": 0.52, "effective_density_of_conduction_states_at_300_K_per_cm3": 9.3e+18, "conduction_bottom_at": "Γ", "distance_to_the_next_conduction_band_eV": 3.67, "hole_mass_mₑ": 3.1, "hole_masses_by_direction_mₑ": {"in the ab plane": 5.2, "along c": 1.7}, "hole_density_of_states_mass_mₑ": 5.3, "effective_density_of_valence_states_at_300_K_per_cm3": 3.1e+20, "valence_top_at": "Γ", "distance_to_the_next_valence_band_eV": 0.04}, "ground_state": {"method": "r²SCAN", "program": "dft", "energy_above_hull_meV_per_atom": 48, "magnetic_order": "none"}, "notes_on_the_results": {"on_the_method": {"known_error": "We have no test on bands as narrow as its holes', whose masses depend strongly on the functional, and whose real carriers often hop as small polarons, while in our tests the electrons' masses of 12 semiconductors were 8% off HSE06's."}}, "run_times": {"this_property": ["r²SCAN single point with band energies, 5 runs (8 atoms, 75 k-points): from 4 s (bands at 1 k-point) to 17 s (bands at 152 k-points) on 4 vCPUs (AMD EPYC), summing to 49 s.", "r²SCAN single point with band energies, 2 runs (8 atoms, 75 k-points, bands at 320 k-points): 7 to 9 s each on 16 vCPUs (AMD EPYC).", "BoltzTraP2, band interpolation and Boltzmann transport (8 atoms, 6 bands, 257 irreducible k-points): 15 s on 4 vCPUs (AMD EPYC).", "Together these used 8.5 vCPU-minutes."]}}